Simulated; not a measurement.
{"formula": "CoRh2TiO6", "space_group": "R3", "property": "infrared spectrum", "method": {"name": "r²SCAN+U (U = 2.3 eV on Co and 1.4 eV on Ti), from the harmonic vibrations at Γ and the Born charges, with those charges from Berry phases, and with the electronic permittivity in HSE06", "program": "dft", "known_error": "In our tests of r²SCAN on 200 measured infrared and Raman lines of 41 crystals, half of the frequencies were within 1.6% and nine in ten within 7%, soft ones worst, but no intensity was compared with a measurement; none of those tests was on a magnet."}, "notes": ["In our tests HSE06's electronic permittivity was 5% below the measured one in MnO, and 7 to 25% below PBEsol+U's in four oxides.", "By symmetry, the optical modes are 9A + 9E, seen in both Raman and infrared spectra.", "Only a few kinds of bond are examined in naming a mode's motion, so it may also stretch others.", "The lines are at their harmonic, transverse frequencies. Stability away from Γ wasn't calculated. Intensities are areas, averaged over directions and for a mole of the formula as it's written. A relative one has the largest as 100. Brackets give the direction of the field that is absorbed. Only the main shares of the kinetic energy are given.", "The remaining notes are on the crystal's structure and ground state.", "In our tests on oxides, the gap in r²SCAN with a U missed measured ones by 0.5 eV on average, and was about as often too wide as too narrow.", "r²SCAN+U can choose the wrong magnetic order, or give one to a crystal that really has none."], "caution": "Some of these results are doubtful; see the notes after them.", "structure": {"cell": {"a": 5.098, "c": 13.91}, "sites": [["Co", "3a", 0, 0, 0], ["Rh", "3a", 0, 0, 0.2023], ["Rh", "3a", 0, 0, 0.7016], ["Ti", "3a", 0, 0, 0.5033], ["O", "9b", 0.0015, 0.7025, 0.605], ["O", "9b", 0.007, 0.3223, 0.1105]], "relaxed_in": "r²SCAN+U (U = 2.3 eV on Co and 1.4 eV on Ti)", "starting_structure": "a calculated one from the Alexandria database"}, "values": {"infrared_active_lines": 18, "strongest_line_cm-1": 525, "its_intensity_km_per_mol": 1556, "total_intensity_km_per_mol": 7666, "highest_polar_longitudinal_frequency_cm-1": 697, "lines": [{"frequency_cm-1": 162, "symmetry": "A (∥ c)", "relative_intensity": 9, "raman_active": true, "kinetic_energy": "Co 75%, Rh 19%"}, {"frequency_cm-1": 206, "symmetry": "A (∥ c)", "relative_intensity": 14, "raman_active": true, "kinetic_energy": "Rh 52%, Ti 44%"}, {"frequency_cm-1": 215, "symmetry": "E (⊥ c)", "relative_intensity": 37, "raman_active": true, "kinetic_energy": "Co 51%, Rh 22%, Ti 19%"}, {"frequency_cm-1": 232, "symmetry": "E (⊥ c)", "relative_intensity": 9, "raman_active": true, "kinetic_energy": "Rh 49%, Ti 28%"}, {"frequency_cm-1": 273, "symmetry": "E (⊥ c)", "relative_intensity": 3, "raman_active": true, "kinetic_energy": "Rh 43%, O 34%"}, {"frequency_cm-1": 308, "symmetry": "A (∥ c)", "relative_intensity": 1, "raman_active": true, "kinetic_energy": "Rh 50%, O 23%, Ti 19%"}, {"frequency_cm-1": 317, "symmetry": "E (⊥ c)", "relative_intensity": 22, "raman_active": true, "kinetic_energy": "O 70%, Ti 17%"}, {"frequency_cm-1": 349, "symmetry": "A (∥ c)", "relative_intensity": 15, "raman_active": true, "kinetic_energy": "O 71%, Ti 17%"}, {"frequency_cm-1": 413, "symmetry": "E (⊥ c)", "relative_intensity": 9, "raman_active": true, "kinetic_energy": "O 94%"}, {"frequency_cm-1": 446, "symmetry": "A (∥ c)", "relative_intensity": 10, "raman_active": true, "kinetic_energy": "O 95%"}, {"frequency_cm-1": 485, "symmetry": "E (⊥ c)", "relative_intensity": 72, "raman_active": true, "kinetic_energy": "O 91%"}, {"frequency_cm-1": 502, "symmetry": "A (∥ c)", "relative_intensity": 0, "raman_active": true, "kinetic_energy": "O 92%"}, {"frequency_cm-1": 525, "symmetry": "A (∥ c)", "relative_intensity": 100, "raman_active": true, "kinetic_energy": "O 88%"}, {"frequency_cm-1": 541, "symmetry": "E (⊥ c)", "relative_intensity": 45, "raman_active": true, "kinetic_energy": "O 92%"}, {"frequency_cm-1": 581, "symmetry": "A (∥ c)", "relative_intensity": 4, "raman_active": true, "kinetic_energy": "O 96%"}, {"frequency_cm-1": 587, "symmetry": "E (⊥ c)", "relative_intensity": 33, "raman_active": true, "kinetic_energy": "O 90%"}, {"frequency_cm-1": 615, "symmetry": "E (⊥ c)", "relative_intensity": 99, "raman_active": true, "kinetic_energy": "O 89%", "motion": "stretches Ti–O"}, {"frequency_cm-1": 656, "symmetry": "A (∥ c)", "relative_intensity": 8, "raman_active": true, "kinetic_energy": "O 99%", "motion": "stretches Ti–O and Co–O"}]}, "ground_state": {"method": "r²SCAN+U", "program": "dft", "energy_above_hull_meV_per_atom": 33, "magnetic_order": "ferromagnetic", "kind_of_order_is_decided_in_this_method": false}, "notes_on_the_results": {"notes": ["The second strongest line, at 615 cm⁻¹, is 99% as strong as the strongest, so a small error could make them change places.", "The Born charges, as means over directions and each element's atoms, are 2.50 for Co, 1.72 for Rh, 5.71 for Ti and −1.94 for O. A line's dipole needn't follow from the mean Born charges, since their principal values run from 1.40 to 2.62 for Rh and from −3.18 to −0.60 for O.", "The remaining notes are on the crystal's structure and ground state.", "The magnetic order is undecided, since the lowest states are too close to rank with confidence.", "The gap depends on the order: in r²SCAN+U and on the same k-points, another state, with opposed spins and no net moment, has a gap that is 0.09 eV wider."]}, "run_times": {"this_property": ["r²SCAN+U finite-difference Γ-point phonons with their ground state (10 atoms, 162 k-points, spin-polarised): 2.1 min on 16 vCPUs (AMD EPYC).", "r²SCAN+U single point with Berry-phase polarisation (10 atoms, 6×6×6 k-mesh, spin-polarised): 13 s on 4 vCPUs (AMD EPYC).", "r²SCAN+U single point with Berry-phase polarisation, 20 runs (10 atoms, 6×6×6 k-mesh, spin-polarised): 9 to 21 s each on 16 vCPUs (AMD EPYC), summing to 4.0 min.", "HSE06 single point (10 atoms, 50 k-points, spin-polarised): 32 s on 16 vCPUs (AMD EPYC).", "HSE06 DFPT permittivity and Born charges with their ground state (10 atoms, 50 k-points, further k-points of its own for the field's response, spin-polarised): 99 s on 16 vCPUs (AMD EPYC).", "Together these used 2.2 vCPU-hours."]}}